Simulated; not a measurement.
{"material": "amorphous SiO₂/largely crystalline HfO₂ with an oxide layer of 75% Rb and 25% Nb", "family": "dipole layers between amorphous silica and largely crystalline hafnia", "design": {"dopant": "Nb", "codopant": "Rb", "share": 75}, "added_cations_1e14_per_cm2": {"Nb": 1.81, "Rb": 5.44}, "method": "Learned potentials made this structure. NEP89 quenched the two films, and PET-MAD relaxed them, and then, with every mass set to 25 u, melted the middle of the stack at 5000 K, held it at 3200 K for 4.5 ps, cooled it to 1400 K in 9 ps and then to 100 K, and relaxed it. r²SCAN at 500 eV (PAW, Γ point, dipole correction) then relaxed it for up to 12 steps, towards 0.12 eV/Å. Atoms tagged 0 stayed where the potentials put them, and those tagged 2 moved as one body. The undoped stacks' and crystalline oxides' values were calculated beforehand in the DFT code, with the same PAW files. A threshold shift is the vacuum step of a blank, which is the same stack with a layer of HfO₂, less this stack's.", "check_against_measurements": "This method missed its check: for six elements, differences between mean shifts were 0.32 V off, where 0.25 was allowed and predicting no change gives 0.44. That supports a large change's direction, and not its size. The other quantities are unchecked. No measured shift was compared for Nb. No measured shift was compared for Rb.", "limits": "There is no silicon channel, gate metal or fixed charge, and the layer was put at the interface by hand. The potentials have no explicit long-range electrostatics. PET-MAD's energies favour large dipoles more than r²SCAN's do, so it probably exaggerates differences between layers. The slab's free faces can set its gap. The melt's height is fixed by an assumed volume for each oxide, which the added thickness mostly repeats.", "note": "This is one small glass. Its step scatters from glass to glass by 0.6 to 1.2 V, depending on the layer, so only the mean of many is a prediction. A state's shares are as the DFT code divides it among the atoms, and another division would give other shares.", "zero_of_the_shifts": "The blank only adds HfO₂ to HfO₂, which should shift nothing, yet its vacuum step lies 0.26 ± 0.05 V from that of the stack with no layer, for an unknown cause. So the zero of these shifts is unsure by about that much, and those from the blank were mostly more negative than the measured ones.", "threshold_shift_of_all_cells_V": {"mean": -1.664, "standard_error": 0.115, "cells": 126, "mean_from_the_stack_with_no_layer": -1.396}, "r2SCAN": {"vacuum_step_hafnia_less_silica_eV": 0.11, "slab_gap_eV": 3.216, "highest_filled_state_shares": {"O": 0.95, "Si": 0.0, "Hf": 0.04, "Rb": 0.0, "Nb": 0.0}, "lowest_empty_state_shares": {"O": 0.35, "Si": 0.01, "Hf": 0.07, "Rb": 0.07, "Nb": 0.49}, "threshold_shift_V": -1.968, "largest_force_left_eV_per_angstrom": 0.106, "dopants": {"Nb": {"effective_coordination_number": 5.21, "oxygen_bond_angstrom": 1.952, "share_of_its_oxygens_on_Si": 0.2, "share_of_its_oxygens_on_Hf": 0.7}, "Rb": {"effective_coordination_number": 5.16, "oxygen_bond_angstrom": 2.897, "share_of_its_oxygens_on_Si": 0.5, "share_of_its_oxygens_on_Hf": 0.58}}, "Si_O_Si_bridges": 45, "oxygens_on_one_Si": 7, "O_O_bonds": 0}, "structure_from_the_learned_potentials": {"cell_angstrom": [10.5, 10.5, 30.0], "elements": "O O Si O Si O O O O O Si Si O O O O O O O Si O O Si O O O O O Si O O O O Si O Si O Si O O Si O O O Si O O O Si O Si Si Si Si Si O O O O O O O O O Si Si Si Si O Si O Si Hf O O O Hf Hf O O O O O O Hf Hf O O O O O O O O O O O O O O O Hf Hf O O Hf Hf O O Hf Hf O O O Hf O O Hf Hf Hf O Hf O O O O O Hf O O Hf Hf O Hf O O O O Hf Hf O O Hf Hf Rb O O O Rb Rb O Rb O O Rb Nb O O Nb Rb", "tags": "0001001101111000001110110011010100000101011001001011111111001111100000001122122121212221211112212222221121111222212211221121211222112111121211121111111111111111", "positions_angstrom": [[3.497, 2.172, 6.572], [4.709, 10.22, 8.899], [0.591, 2.062, 8.933], [7.444, 2.576, 9.619], [2.102, 1.363, 6.582], [1.678, 7.81, 5.474], [0.784, 2.129, 10.514], [4.08, 4.498, 13.232], [9.574, 1.588, 8.59], [8.586, 0.568, 10.867], [6.894, 4.019, 10.058], [9.296, 5.328, 11.783], [5.628, 3.953, 11.061], [1.025, 2.388, 5.916], [9.637, 4.157, 6.665], [4.038, 8.484, 6.126], [7.383, 0.137, 8.541], [5.687, 0.768, 6.732], [4.664, 8.382, 10.994], [4.19, 4.445, 11.62], [10.179, 6.108, 10.64], [10.448, 8.305, 9.207], [4.533, 1.015, 9.862], [8.055, 4.696, 10.97], [1.365, 6.654, 7.854], [8.922, 6.267, 8.285], [8.162, 7.758, 10.495], [2.305, 7.786, 10.135], [2.509, 8.99, 6.232], [5.516, 1.148, 11.132], [2.26, 10.498, 5.706], [3.009, 3.439, 11.122], [4.19, 7.248, 8.502], [8.236, 1.189, 9.409], [9.948, 6.637, 5.939], [6.011, 10.142, 7.873], [7.526, 5.428, 6.245], [3.871, 7.292, 10.111], [5.747, 3.474, 6.646], [4.997, 10.059, 13.114], [4.978, 2.168, 7.186], [8.748, 6.569, 12.746], [10.15, 4.273, 12.648], [4.911, 2.234, 8.829], [9.001, 5.64, 6.793], [6.428, 7.832, 12.717], [5.216, 6.1, 6.606], [1.629, 1.094, 8.13], [2.211, 2.052, 11.303], [0.963, 3.523, 8.293], [4.892, 8.48, 12.635], [9.387, 7.103, 9.595], [5.539, 1.045, 12.763], [3.726, 3.335, 14.506], [7.93, 7.861, 12.131], [3.927, 5.866, 10.865], [3.722, 7.906, 13.502], [1.787, 1.588, 12.756], [6.573, 4.87, 8.699], [2.074, 9.091, 7.784], [7.138, 1.033, 13.117], [3.057, 0.904, 10.515], [9.727, 1.047, 13.251], [4.718, 2.152, 13.594], [8.494, 0.393, 12.48], [6.244, 4.941, 7.092], [4.938, 7.596, 7.134], [1.471, 7.997, 8.78], [6.199, 8.6, 7.406], [1.042, 6.544, 6.255], [1.518, 5.007, 5.972], [0.704, 3.779, 6.691], [9.947, 9.013, 20.385], [4.699, 2.598, 20.767], [6.454, 6.523, 22.711], [9.954, 4.0, 22.521], [6.429, 3.896, 20.378], [8.204, 5.408, 23.003], [8.2, 9.287, 24.457], [8.233, 10.376, 20.825], [6.454, 3.999, 22.519], [9.436, 2.682, 18.458], [2.954, 6.523, 22.713], [8.608, 9.246, 12.706], [4.703, 5.409, 23.003], [1.202, 0.16, 22.989], [8.207, 6.848, 24.523], [6.429, 10.465, 18.895], [9.953, 1.28, 22.703], [1.196, 2.646, 20.224], [7.025, 7.854, 18.533], [10.08, 5.099, 18.948], [4.686, 5.101, 20.829], [4.701, 9.288, 24.461], [4.704, 6.847, 24.526], [8.682, 5.332, 16.818], [6.451, 9.251, 22.508], [4.702, 4.034, 24.472], [9.954, 6.526, 22.701], [4.702, 1.592, 24.518], [9.954, 9.254, 22.506], [6.454, 7.998, 24.094], [1.203, 6.536, 19.247], [4.659, 10.427, 20.862], [2.954, 9.249, 22.507], [8.241, 6.404, 19.172], [9.939, 3.762, 20.448], [3.794, 2.311, 15.895], [4.7, 7.995, 20.257], [1.202, 5.408, 23.002], [9.954, 7.996, 24.088], [1.204, 4.034, 24.474], [1.203, 1.592, 24.52], [1.066, 4.872, 16.643], [2.954, 7.997, 24.094], [2.953, 1.275, 22.702], [2.615, 5.007, 18.623], [4.781, 1.228, 19.338], [9.954, 2.742, 24.101], [6.453, 2.741, 24.099], [1.279, 5.143, 20.878], [1.145, 1.102, 18.992], [8.202, 4.034, 24.476], [8.248, 7.812, 20.714], [2.952, 3.999, 22.518], [1.183, 7.86, 20.775], [3.586, 2.801, 18.553], [4.702, 0.159, 22.987], [1.199, 6.847, 24.523], [6.453, 1.275, 22.705], [8.107, 1.214, 19.298], [3.095, 3.942, 20.37], [8.203, 1.592, 24.522], [2.969, 9.006, 20.286], [9.883, 0.047, 18.814], [9.997, 7.638, 18.776], [1.156, 10.409, 20.751], [1.202, 9.287, 24.46], [0.286, 2.715, 13.742], [8.203, 0.162, 22.988], [2.974, 0.171, 18.828], [8.266, 5.13, 20.875], [6.468, 8.882, 20.262], [2.953, 2.741, 24.097], [1.903, 6.138, 14.127], [1.317, 2.276, 17.262], [9.722, 3.047, 15.416], [6.455, 2.417, 18.857], [3.425, 10.111, 15.689], [4.726, 6.649, 17.779], [8.239, 2.593, 20.729], [1.212, 9.416, 12.113], [3.824, 4.626, 15.738], [2.48, 7.921, 18.609], [8.565, 8.3, 16.224], [2.675, 3.628, 17.029], [2.035, 3.383, 14.492], [6.728, 5.096, 18.847], [9.929, 4.038, 17.044], [6.512, 3.581, 16.289]]}, "structure_after_r2SCAN": {"cell_angstrom": [10.5, 10.5, 30.0], "elements": "O O Si O Si O O O O O Si Si O O O O O O O Si O O Si O O O O O Si O O O O Si O Si O Si O O Si O O O Si O O O Si O Si Si Si Si Si O O O O O O O O O Si Si Si Si O Si O Si Hf O O O Hf Hf O O O O O O Hf Hf O O O O O O O O O O O O O O O Hf Hf O O Hf Hf O O Hf Hf O O O Hf O O Hf Hf Hf O Hf O O O O O Hf O O Hf Hf O Hf O O O O Hf Hf O O Hf Hf Rb O O O Rb Rb O Rb O O Rb Nb O O Nb Rb", "tags": "0001001101111000001110110011010100000101011001001011111111001111100000001122122121212221211112212222221121111222212211221121211222112111121211121111111111111111", "positions_angstrom": [[3.497, 2.172, 6.572], [4.709, 10.22, 8.899], [0.591, 2.062, 8.933], [7.466, 2.583, 9.586], [2.102, 1.363, 6.582], [1.678, 7.81, 5.474], [0.831, 2.101, 10.506], [4.198, 4.544, 13.127], [9.574, 1.588, 8.59], [8.631, 0.554, 10.841], [6.932, 4.02, 10.042], [9.355, 5.306, 11.753], [5.647, 3.929, 10.991], [1.025, 2.388, 5.916], [9.637, 4.157, 6.665], [4.038, 8.484, 6.126], [7.383, 0.137, 8.541], [5.687, 0.768, 6.732], [4.707, 8.365, 10.976], [4.219, 4.438, 11.535], [10.215, 6.087, 10.595], [10.448, 8.305, 9.207], [4.586, 1.008, 9.855], [8.091, 4.681, 10.962], [1.365, 6.654, 7.854], [8.922, 6.267, 8.285], [8.178, 7.735, 10.484], [2.317, 7.803, 10.129], [2.509, 8.99, 6.232], [5.653, 1.073, 11.049], [2.26, 10.498, 5.706], [3.034, 3.415, 11.086], [4.19, 7.248, 8.502], [8.236, 1.189, 9.409], [9.948, 6.637, 5.939], [6.011, 10.142, 7.873], [7.526, 5.428, 6.245], [3.879, 7.298, 10.102], [5.747, 3.474, 6.646], [5.111, 10.052, 13.064], [4.978, 2.168, 7.186], [8.813, 6.542, 12.72], [10.231, 4.251, 12.581], [4.911, 2.234, 8.829], [9.001, 5.64, 6.793], [6.488, 7.802, 12.689], [5.216, 6.1, 6.606], [1.629, 1.094, 8.13], [2.271, 2.008, 11.278], [0.963, 3.523, 8.293], [4.973, 8.473, 12.609], [9.403, 7.096, 9.591], [5.666, 1.02, 12.678], [3.91, 3.327, 14.341], [7.992, 7.836, 12.124], [3.927, 5.85, 10.788], [3.804, 7.921, 13.489], [1.886, 1.476, 12.712], [6.573, 4.87, 8.699], [2.074, 9.091, 7.784], [7.247, 1.021, 13.083], [3.126, 0.873, 10.506], [9.845, 1.008, 13.202], [4.847, 2.201, 13.365], [8.599, 0.367, 12.452], [6.244, 4.941, 7.092], [4.938, 7.596, 7.134], [1.471, 7.997, 8.78], [6.199, 8.6, 7.406], [1.042, 6.544, 6.255], [1.518, 5.007, 5.972], [0.704, 3.779, 6.691], [10.416, 8.934, 20.133], [5.179, 2.517, 20.517], [6.947, 6.43, 22.447], [10.447, 3.907, 22.258], [6.893, 3.834, 20.126], [8.696, 5.315, 22.74], [8.692, 9.194, 24.193], [8.716, 10.287, 20.558], [6.947, 3.906, 22.256], [9.8, 2.696, 18.243], [3.446, 6.429, 22.449], [8.682, 9.221, 12.676], [5.196, 5.316, 22.739], [1.695, 0.067, 22.725], [8.7, 6.755, 24.26], [6.923, 10.405, 18.617], [10.446, 1.186, 22.439], [1.631, 2.572, 19.98], [7.49, 7.813, 18.261], [10.546, 5.058, 18.734], [5.159, 5.019, 20.566], [5.194, 9.195, 24.197], [5.196, 6.754, 24.262], [9.08, 5.415, 16.667], [6.943, 9.158, 22.244], [5.194, 3.941, 24.208], [10.446, 6.432, 22.438], [5.194, 1.499, 24.254], [10.446, 9.161, 22.242], [6.947, 7.904, 23.83], [1.672, 6.48, 18.99], [5.173, 10.327, 20.59], [3.446, 9.156, 22.243], [8.685, 6.337, 18.878], [10.384, 3.695, 20.217], [4.029, 2.244, 15.671], [5.184, 7.904, 19.967], [1.695, 5.315, 22.738], [10.446, 7.903, 23.824], [1.697, 3.941, 24.21], [1.696, 1.498, 24.256], [1.433, 4.818, 16.489], [3.446, 7.904, 23.83], [3.445, 1.182, 22.438], [3.093, 4.945, 18.392], [5.262, 1.155, 19.101], [10.446, 2.648, 23.837], [6.946, 2.648, 23.836], [1.764, 5.066, 20.618], [1.657, 1.014, 18.792], [8.695, 3.941, 24.212], [8.725, 7.733, 20.439], [3.444, 3.905, 22.254], [1.673, 7.78, 20.509], [3.953, 2.665, 18.359], [5.194, 0.066, 22.724], [1.691, 6.754, 24.26], [6.946, 1.182, 22.441], [8.572, 1.168, 19.073], [3.564, 3.875, 20.145], [8.696, 1.499, 24.258], [3.466, 8.907, 20.019], [10.364, 0.017, 18.556], [10.476, 7.598, 18.499], [1.644, 10.318, 20.495], [1.694, 9.194, 24.196], [0.437, 2.7, 13.649], [8.696, 0.069, 22.724], [3.469, 0.066, 18.582], [8.73, 5.052, 20.598], [6.943, 8.818, 20.001], [3.446, 2.648, 23.834], [2.045, 6.133, 14.168], [1.668, 2.184, 17.05], [9.939, 3.012, 15.31], [6.914, 2.364, 18.604], [3.622, 10.02, 15.682], [5.197, 6.609, 17.451], [8.702, 2.499, 20.525], [1.343, 9.35, 12.226], [4.11, 4.558, 15.577], [2.945, 7.854, 18.311], [9.043, 8.832, 16.334], [3.018, 3.541, 16.889], [2.221, 3.372, 14.281], [7.157, 5.048, 18.592], [10.268, 4.065, 16.892], [6.86, 3.617, 16.075]]}, "run_times": ["melt and quench of 2 cells with the learned potential PET-MAD, 64 runs (160 atoms): 2,134 to 6,205 s each on 4 vCPUs (AMD EPYC, Intel Xeon).", "r²SCAN relaxation, 126 runs (160 atoms): 122 to 906 s each on 16 vCPUs (AMD EPYC, Intel Xeon).", "HSE06 single point, 4 runs (160 atoms): 405 to 897 s each on 16 vCPUs (AMD EPYC, Intel Xeon)."]}